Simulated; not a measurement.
{"formula": "LuAlO3", "space_group": "Pnma", "property": "band gap under pressure", "method": {"name": "r²SCAN, from cells of slightly less and more volume with the shape and atoms relaxed, at 0 K", "program": "dft", "known_error": "In our tests of r²SCAN on nine mostly stiff crystals without moments, the gap's dE/d ln V was on average 1.0 eV from the measured one and its dE/dP 7 meV per GPa, though a soft crystal's error per GPa can be many times that."}, "notes": ["The remaining notes are on the crystal's structure and ground state.", "The gap in r²SCAN is typically 20 to 30% too narrow, by our tests."], "caution": "Some of these results are doubtful; see the notes after them.", "structure": {"cell": {"a": 5.33, "b": 7.307, "c": 5.094}, "sites": [["Lu", "4c", 0.0632, 0.25, 0.484], ["Al", "4a", 0, 0, 0], ["O", "4c", 0.471, 0.25, 0.5971], ["O", "8d", 0.2007, 0.5504, 0.6992]], "relaxed_in": "r²SCAN", "starting_structure": "a calculated one from the Materials Project"}, "values": {"gap_slope_with_pressure_meV_per_GPa": null, "gap_slope_with_log_volume_eV": null, "least_direct_gap_slope_with_log_volume_eV": null, "hydrostatic_bulk_modulus_GPa": 221}, "ground_state": {"method": "r²SCAN", "program": "dft", "energy_above_hull_meV_per_atom": 8, "band_gap_eV": 6.77, "magnetic_order": "none"}, "notes_on_the_results": {"notes": ["With 2% less and more volume (steps of 0.02 in ln V), and the shape and atoms relaxed, the pressure changes by +4.61 and −4.24 GPa, which is a bulk modulus of 221 GPa. Each 1% of volume changes a by 0.34%, b by 0.35% and c by 0.31%.", "The r²SCAN gap changes by +130 meV when squeezed and by −202 meV when stretched. Those make no single slope. The squeezed side alone gives a dE/d ln V of −6.50 eV and the stretched side −10.10, and neither counts as a result.", "The least direct gap changes by +176 meV when squeezed and by −202 meV when stretched. Those make no single slope. The squeezed side alone gives a dE/d ln V of −8.81 eV and the stretched side −10.10, and neither counts as a result.", "The remaining notes are on the crystal's structure and ground state.", "Learned potentials relaxed some other structures of this formula and put them higher, and DFT didn't calculate them, so one may still be lower."]}, "run_times": {"this_property": ["r²SCAN relaxation in a fixed cell, 6 runs (20 atoms, 200 k-points): from 13 s (2 steps) to 18 s (4 steps) on 16 vCPUs, summing to 91 s.", "r²SCAN single point with band energies, 3 runs (20 atoms): from 14 s (54 k-points, bands at 42 k-points) to 17 s (72 k-points, bands at 43 k-points) on 4 vCPUs (AMD EPYC), summing to 47 s.", "Together these used 27 vCPU-minutes."]}}